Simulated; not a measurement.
{"formula": "SrCaCl2F2", "space_group": "P4/nmm", "property": "Bader charges", "method": {"name": "r²SCAN, with Bader's analysis of the density", "program": "our DFT code", "known_error": "In our tests on over 100 crystals, our DFT code's and VASP's mean charges of an element differed by 0.01 e in the median, and by about 0.3 e at most, in perchlorates, where our DFT code's match a calculation with all the electrons."}, "notes": ["A Bader charge is not an oxidation state: in a salt it's usually smaller, and in an alloy it also counts how the atoms share the space.", "Our own script averages the atoms' charges, and gives any maximum of the density on a bond between two like atoms of a non-metal or metalloid to those atoms.", "The remaining notes are on the crystal's structure and ground state.", "The gap of a halide in r²SCAN is typically 25 to 35% too narrow, by our tests."], "structure": {"origin_choice": 2, "cell": {"a": 4.01, "c": 13.769}, "sites": [["Sr", "2c", 0.25, 0.25, 0.1571], ["Ca", "2c", 0.25, 0.25, 0.6453], ["Cl", "2c", 0.25, 0.25, 0.4317], ["Cl", "2c", 0.25, 0.25, 0.9243], ["F", "4f", 0.75, 0.25, 0.2613]], "relaxed_in": "r²SCAN", "starting_structure": "a calculated one, made by putting other elements into a structure from the Materials Project or the Crystallography Open Database and relaxing it with the learned potential PET-OMat"}, "values": {"mean_charges_e": {"Sr": 1.67, "Ca": 1.68, "Cl": -0.82, "F": -0.86}, "mean_basin_volumes_Å3": {"Sr": 16.4, "Ca": 12.5, "Cl": 27.9, "F": 13.0}}, "ground_state": {"method": "r²SCAN", "program": "our DFT code", "energy_above_hull_meV_per_atom": 11, "magnetic_order": "none"}, "run_times": {"this_property": ["Our DFT code, r²SCAN single point with Bader charges (12 atoms, 243 k-points): 15 s on 4 vCPUs (Intel Xeon)."]}}